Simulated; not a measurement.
{"material": "amorphous SiO₂/largely crystalline HfO₂ with an oxide layer of 75% Dy and 25% Gd", "family": "dipole layers between amorphous silica and largely crystalline hafnia", "design": {"dopant": "Gd", "codopant": "Dy", "share": 75}, "added_cations_1e14_per_cm2": {"Dy": 5.44, "Gd": 1.81}, "method": "Learned potentials made this structure. NEP89 quenched the two films, and PET-MAD relaxed them, and then, with every mass set to 25 u, melted the middle of the stack at 5000 K, held it at 3200 K for 4.5 ps, cooled it to 1400 K in 9 ps and then to 100 K, and relaxed it. r²SCAN in VASP at 420 eV (PAW, Γ point, dipole correction) then relaxed it for up to 12 steps, towards 0.12 eV/Å. Atoms tagged 0 stayed where the potentials put them, and those tagged 2 moved as one body. A threshold shift is the vacuum step of a blank, which is the same stack with a layer of HfO₂, less this stack's. The learned potential is poor for open 4f shells, so it melted Y in place of Dy, and only the DFT relaxation tells the two apart. There Dy is trivalent, with its 4f electrons held in the core, so their levels are left out of the gap. The learned potential is poor for open 4f shells, so it melted Y in place of Gd, and only the DFT relaxation tells the two apart. There Gd is trivalent, with its 4f electrons held in the core, so their levels are left out of the gap. Our DFT code has no PAW file of Eu, Gd or Yb with 4f in the core, so VASP calculated these cells. The undoped ones are our DFT code's.", "check_against_measurements": "This method missed its check: for six elements, differences between mean shifts were 0.32 V off, where 0.25 was allowed and predicting no change gives 0.44. That supports a large change's direction, and not its size. The other quantities are unchecked. Measured with Dy alone, in other stacks: about −0.25 V from a 1 nm cap, of which an unknown share reached the interface (Van Elshocht et al., Journal of Vacuum Science and Technology B 27, 209, 2009). Measured with Gd alone, in other stacks: about −0.35 V from a cap of unknown dose, though +0.11 V without the gate's silicon overlayer (Caraveo-Frescas et al., Applied Physics Letters, 2012).", "limits": "There is no silicon channel, gate metal or fixed charge, and the layer was put at the interface by hand. The potentials have no explicit long-range electrostatics. PET-MAD's energies favour large dipoles more than r²SCAN's do, so it probably exaggerates differences between layers. The slab's free faces can set its gap. The melt's height is fixed by an assumed volume for each oxide, which the added thickness mostly repeats.", "note": "This is one small glass. Its step scatters from glass to glass by 0.6 to 1.2 V, depending on the layer, so only the mean of many is a prediction. A state's shares are of its weight inside VASP's PAW spheres, and another division would give other shares.", "caution": "Some of these results are doubtful; see the notes after them.", "zero_of_the_shifts": "The blank only adds HfO₂ to HfO₂, which should shift nothing, yet its vacuum step lies 0.26 ± 0.05 V from that of the stack with no layer, for an unknown cause. So the zero of these shifts is unsure by about that much, and those from the blank were mostly more negative than the measured ones.", "threshold_shift_of_all_cells_V": {"mean": -0.451, "standard_error": 0.075, "cells": 128, "mean_from_the_stack_with_no_layer": -0.186}, "r2SCAN": {"vacuum_step_hafnia_less_silica_eV": -0.434, "slab_gap_eV": 3.713, "highest_filled_state_shares": {"O": 0.95, "Si": 0.0, "Hf": 0.05, "Dy": 0.0, "Gd": 0.0}, "lowest_empty_state_shares": {"O": 0.26, "Si": 0.03, "Hf": 0.13, "Dy": 0.46, "Gd": 0.12}, "threshold_shift_V": -0.962, "largest_force_left_eV_per_angstrom": 0.236, "dopants": {"Dy": {"effective_coordination_number": 4.87, "oxygen_bond_angstrom": 2.231, "share_of_its_oxygens_on_Si": 0.33, "share_of_its_oxygens_on_Hf": 0.52}, "Gd": {"effective_coordination_number": 5.46, "oxygen_bond_angstrom": 2.303, "share_of_its_oxygens_on_Si": 0.0, "share_of_its_oxygens_on_Hf": 0.8}}, "Si_O_Si_bridges": 43, "oxygens_on_one_Si": 10, "O_O_bonds": 0}, "structure_from_the_learned_potentials": {"cell_angstrom": [10.5, 10.5, 29.0], "elements": "O O Si O Si O O O O O Si Si O O O O O O O Si O O Si O O O O O Si O O O O Si O Si O Si O O Si O O O Si O O O Si O Si Si Si Si Si O O O O O O O O O Si Si Si Si O Si O Si O O O Hf O O O O O O O Hf Hf O O O O O Hf Hf O O O O O O Hf Hf O O Hf O Hf O O Hf Hf O Hf Hf O O Hf O Hf O O Hf O O O O O O Hf O Hf O O Hf O O O Hf O Hf Hf O O Hf Hf O O O O O O O O Dy Dy Dy Dy O Dy O Dy Gd Gd O O O", "tags": "11101100100001111100010011001010101110101001101101000000001100000111111121221212111222211121221111211111122112211222122221212222112211121122211211111111111111111111", "positions_angstrom": [[0.562, 3.829, 11.491], [10.212, 3.977, 9.093], [2.079, 0.628, 9.359], [2.556, 7.418, 8.57], [0.032, 2.904, 10.279], [9.655, 6.387, 12.089], [2.048, 0.667, 7.743], [3.734, 3.728, 5.809], [1.602, 9.603, 9.672], [0.396, 8.59, 7.525], [4.088, 7.032, 8.219], [5.14, 9.681, 6.69], [4.251, 5.845, 7.132], [2.349, 0.596, 12.591], [5.159, 7.365, 11.944], [7.321, 6.463, 11.099], [0.216, 7.422, 9.876], [1.656, 6.354, 11.776], [7.866, 5.01, 7.42], [4.957, 4.532, 6.494], [5.914, 10.472, 7.892], [8.143, 0.058, 9.263], [1.022, 4.642, 8.383], [4.654, 8.32, 7.429], [6.736, 2.084, 10.665], [6.383, 9.001, 10.182], [7.579, 8.41, 7.721], [7.849, 2.363, 8.159], [9.778, 1.575, 15.233], [9.134, 9.117, 5.648], [9.202, 2.059, 10.544], [1.551, 3.405, 7.471], [7.166, 4.4, 9.704], [1.189, 8.236, 8.873], [4.505, 9.835, 11.868], [0.359, 7.274, 11.496], [6.699, 9.242, 13.079], [7.139, 3.821, 8.239], [3.029, 4.223, 12.089], [9.204, 5.132, 5.277], [1.854, 4.824, 11.255], [6.347, 9.361, 5.615], [3.873, 10.435, 6.017], [2.049, 4.946, 9.602], [5.791, 8.893, 11.745], [7.524, 7.031, 5.534], [5.568, 4.644, 11.564], [1.088, 1.775, 9.868], [2.306, 0.413, 6.159], [3.452, 0.962, 10.187], [7.704, 5.474, 5.872], [7.001, 9.549, 8.715], [0.225, 5.644, 5.665], [2.143, 3.384, 5.929], [7.676, 8.526, 6.095], [5.615, 3.677, 7.71], [6.231, 4.824, 5.465], [2.024, 1.841, 5.426], [4.973, 6.492, 9.504], [10.142, 1.06, 13.727], [0.423, 7.21, 5.209], [0.58, 5.734, 7.258], [1.295, 9.807, 5.493], [1.266, 4.502, 5.1], [0.193, 8.676, 5.933], [5.71, 6.225, 10.926], [8.226, 5.706, 12.241], [7.978, 1.608, 9.618], [9.603, 8.334, 17.903], [6.846, 3.666, 11.088], [4.705, 1.792, 12.638], [3.752, 0.756, 11.794], [9.194, 6.927, 22.065], [5.0, 8.474, 17.79], [7.444, 9.679, 23.839], [5.697, 8.39, 23.459], [5.685, 0.647, 18.261], [2.198, 4.407, 21.876], [3.915, 8.286, 20.117], [3.948, 1.997, 23.898], [4.056, 3.168, 19.403], [4.672, 0.77, 15.628], [7.488, 5.586, 20.152], [9.2, 3.148, 23.463], [0.446, 0.563, 22.365], [5.702, 4.398, 21.879], [0.45, 1.997, 23.892], [7.387, 3.048, 20.101], [0.512, 0.297, 20.127], [5.637, 5.872, 18.389], [9.195, 8.391, 23.458], [9.207, 9.489, 19.718], [3.941, 9.681, 23.833], [7.445, 7.239, 23.886], [0.446, 3.082, 19.907], [0.641, 6.706, 16.405], [3.928, 5.544, 20.26], [0.472, 8.306, 20.01], [7.446, 5.808, 22.359], [7.421, 1.665, 18.647], [7.359, 0.305, 20.274], [7.706, 5.936, 13.736], [5.566, 9.683, 19.674], [0.512, 5.558, 20.216], [2.243, 9.624, 19.758], [3.943, 7.241, 23.885], [3.946, 4.436, 23.831], [2.224, 4.12, 19.708], [0.246, 8.675, 16.214], [0.442, 9.682, 23.83], [3.944, 5.81, 22.359], [7.513, 6.747, 18.354], [7.381, 8.423, 19.43], [7.45, 1.995, 23.9], [3.946, 0.563, 22.371], [0.448, 4.438, 23.827], [3.899, 6.955, 18.698], [5.7, 9.649, 21.881], [2.197, 6.929, 22.061], [5.7, 3.145, 23.466], [2.199, 1.677, 22.077], [6.254, 3.265, 17.68], [5.696, 6.923, 22.069], [3.918, 0.277, 20.294], [2.193, 9.653, 21.875], [9.198, 4.402, 21.876], [2.199, 3.149, 23.461], [5.699, 1.674, 22.084], [0.942, 10.097, 13.477], [1.97, 3.127, 17.797], [9.197, 1.678, 22.079], [7.448, 0.56, 22.372], [2.205, 8.237, 18.044], [2.497, 0.367, 18.015], [6.255, 3.239, 14.59], [2.195, 8.393, 23.455], [9.557, 8.731, 14.729], [5.723, 4.286, 19.726], [0.445, 5.812, 22.354], [7.45, 4.435, 23.834], [9.19, 9.652, 21.879], [9.223, 4.177, 19.756], [0.524, 6.857, 18.619], [0.446, 7.242, 23.881], [8.084, 4.072, 12.048], [1.893, 9.256, 15.081], [10.201, 3.155, 15.542], [3.329, 3.859, 15.525], [2.264, 5.639, 18.261], [8.996, 0.417, 18.371], [7.459, 6.488, 16.38], [0.433, 1.57, 18.246], [7.75, 3.887, 16.026], [1.438, 4.509, 16.231], [6.26, 1.102, 14.243], [9.291, 5.691, 18.338], [4.35, 3.77, 13.613], [0.465, 8.701, 12.208], [7.648, 7.787, 14.653], [3.573, 9.669, 16.584], [4.15, 2.356, 17.292], [0.096, 0.516, 16.201], [8.142, 1.571, 15.464], [8.949, 3.026, 18.027]]}, "structure_after_r2SCAN": {"cell_angstrom": [10.5, 10.5, 29.0], "elements": "O O Si O Si O O O O O Si Si O O O O O O O Si O O Si O O O O O Si O O O O Si O Si O Si O O Si O O O Si O O O Si O Si Si Si Si Si O O O O O O O O O Si Si Si Si O Si O Si O O O Hf O O O O O O O Hf Hf O O O O O Hf Hf O O O O O O Hf Hf O O Hf O Hf O O Hf Hf O Hf Hf O O Hf O Hf O O Hf O O O O O O Hf O Hf O O Hf O O O Hf O Hf Hf O O Hf Hf O O O O O O O O Dy Dy Dy Dy O Dy O Dy Gd Gd O O O", "tags": "11101100100001111100010011001010101110101001101101000000001100000111111121221212111222211121221111211111122112211222122221212222112211121122211211111111111111111111", "positions_angstrom": [[0.57, 3.871, 11.474], [10.202, 4.005, 9.092], [2.003, 0.636, 9.342], [2.556, 7.418, 8.57], [-0.004, 2.93, 10.286], [9.619, 6.433, 12.094], [2.048, 0.667, 7.743], [3.734, 3.728, 5.809], [1.558, 9.609, 9.663], [0.396, 8.59, 7.525], [4.088, 7.032, 8.219], [5.14, 9.681, 6.69], [4.251, 5.845, 7.132], [2.131, 0.64, 12.502], [5.099, 7.35, 11.932], [7.283, 6.445, 11.25], [0.2, 7.404, 9.847], [1.6, 6.406, 11.786], [7.866, 5.01, 7.42], [4.957, 4.532, 6.494], [5.914, 10.472, 7.892], [8.133, 0.049, 9.291], [1.022, 4.642, 8.383], [4.654, 8.32, 7.429], [6.695, 2.077, 10.646], [6.294, 9.003, 10.134], [7.579, 8.41, 7.721], [7.849, 2.363, 8.159], [9.513, 1.748, 14.788], [9.134, 9.117, 5.648], [9.158, 2.103, 10.54], [1.551, 3.405, 7.471], [7.152, 4.41, 9.704], [1.189, 8.236, 8.873], [4.239, 9.719, 11.759], [0.308, 7.333, 11.475], [6.531, 9.361, 12.937], [7.139, 3.821, 8.239], [3.085, 4.335, 11.912], [9.204, 5.132, 5.277], [1.833, 4.905, 11.204], [6.347, 9.361, 5.615], [3.873, 10.435, 6.017], [2.036, 5.017, 9.567], [5.612, 8.905, 11.65], [7.524, 7.031, 5.534], [5.552, 4.617, 11.555], [1.005, 1.78, 9.832], [2.306, 0.413, 6.159], [3.375, 0.981, 10.13], [7.704, 5.474, 5.872], [7.001, 9.549, 8.715], [0.225, 5.644, 5.665], [2.143, 3.384, 5.929], [7.676, 8.526, 6.095], [5.615, 3.677, 7.71], [6.231, 4.824, 5.465], [2.024, 1.841, 5.426], [4.983, 6.489, 9.506], [9.744, 1.203, 13.273], [0.423, 7.21, 5.209], [0.58, 5.734, 7.258], [1.295, 9.807, 5.493], [1.266, 4.502, 5.1], [0.193, 8.676, 5.933], [5.682, 6.19, 10.95], [8.261, 5.619, 12.29], [7.954, 1.605, 9.624], [9.387, 8.453, 17.515], [6.82, 3.653, 11.083], [4.579, 1.694, 12.482], [3.555, 0.688, 11.732], [8.82, 6.947, 21.628], [4.703, 8.492, 17.529], [7.071, 9.7, 23.402], [5.323, 8.411, 23.022], [5.35, 0.646, 17.837], [1.825, 4.427, 21.439], [3.5, 8.311, 19.734], [3.574, 2.017, 23.461], [3.666, 3.212, 19.084], [4.461, 0.931, 15.251], [7.081, 5.595, 19.745], [8.827, 3.168, 23.027], [0.072, 0.583, 21.928], [5.328, 4.419, 21.442], [0.076, 2.017, 23.456], [7.051, 3.063, 19.678], [0.15, 0.313, 19.688], [5.235, 5.897, 17.986], [8.821, 8.412, 23.021], [8.879, 9.551, 19.295], [3.568, 9.701, 23.396], [7.072, 7.26, 23.449], [0.061, 3.108, 19.492], [0.301, 6.676, 16.012], [3.545, 5.586, 19.844], [0.117, 8.303, 19.658], [7.072, 5.828, 21.922], [7.077, 1.702, 18.199], [7.01, 0.353, 19.828], [7.87, 5.758, 13.844], [5.218, 9.719, 19.283], [0.1, 5.554, 19.805], [1.886, 9.652, 19.352], [3.57, 7.262, 23.448], [3.572, 4.457, 23.394], [1.836, 4.149, 19.319], [0.182, 8.612, 15.951], [0.068, 9.702, 23.393], [3.571, 5.83, 21.922], [7.051, 6.837, 18.004], [7.072, 8.471, 19.08], [7.076, 2.015, 23.463], [3.573, 0.583, 21.934], [0.074, 4.458, 23.39], [3.508, 6.974, 18.338], [5.326, 9.67, 21.444], [1.823, 6.95, 21.624], [5.327, 3.165, 23.029], [1.825, 1.697, 21.64], [5.893, 3.319, 17.351], [5.322, 6.944, 21.632], [3.561, 0.298, 19.86], [1.82, 9.673, 21.438], [8.825, 4.422, 21.439], [1.825, 3.169, 23.024], [5.326, 1.694, 21.647], [0.608, 10.237, 13.393], [1.587, 3.188, 17.418], [8.823, 1.698, 21.643], [7.074, 0.58, 21.935], [1.812, 8.265, 17.628], [2.161, 0.39, 17.618], [6.195, 3.28, 14.177], [1.821, 8.414, 23.018], [9.498, 8.934, 14.439], [5.377, 4.292, 19.308], [0.072, 5.832, 21.917], [7.077, 4.456, 23.397], [8.816, 9.673, 21.442], [8.837, 4.21, 19.338], [0.122, 6.872, 18.281], [0.073, 7.262, 23.444], [8.102, 4.021, 12.006], [1.731, 9.286, 14.826], [9.855, 3.347, 15.073], [3.068, 3.872, 15.277], [1.861, 5.684, 17.889], [8.655, 0.46, 17.914], [7.02, 6.954, 16.053], [0.087, 1.602, 17.833], [7.612, 3.999, 15.603], [1.146, 4.569, 15.84], [6.167, 1.085, 14.004], [8.852, 5.78, 17.932], [4.181, 3.607, 13.489], [0.358, 8.787, 12.107], [7.656, 7.863, 14.285], [3.429, 9.766, 16.217], [3.779, 2.405, 16.988], [0.033, 0.764, 15.613], [7.937, 1.641, 15.246], [8.624, 3.086, 17.609]]}, "notes_on_the_results": {"known_limit": "Where our DFT code holds a lanthanide's 4f shell in the core, it uses pslibrary's PAW files with an added f projector. That projector was set by agreement with VASP, so a repeat in VASP isn't wholly independent. "}, "run_times": ["melt and quench of 2 cells with the learned potential PET-MAD, 64 runs (164 atoms): 3,601 to 6,739 s each on 4 vCPUs (AMD EPYC).", "r²SCAN relaxation in VASP, 128 runs (164 atoms): 1,107 to 6,938 s each on 16 vCPUs (AMD EPYC, Intel Xeon).", "HSE06 single point in VASP, 4 runs (164 atoms): 1,391 to 2,169 s each on 16 vCPUs (AMD EPYC, Intel Xeon)."]}